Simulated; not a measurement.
{"formula": "CsTlCo2Cl6", "space_group": "C2/c", "property": "altermagnetism and spin splitting", "method": {"name": "r²SCAN+U+rVV10 (U = 2.3 eV on Co)", "program": "dft", "known_error": "Its classing of a given order agreed with a second analysis for all 137 antiferromagnets in our tests, so it is as sure as the calculated order and structure."}, "notes": ["The values leave out spin–orbit coupling.", "The remaining notes are on the crystal's structure and ground state.", "In our tests on five chlorides and bromides, the gap in r²SCAN with a U was up to 1.5 eV too narrow.", "r²SCAN+U+rVV10 can choose the wrong magnetic order, or give one to a crystal that really has none."], "caution": "The crystal's structure or ground state is in some doubt; see the notes after the results.", "values": {"is_altermagnet": false, "largest_spin_moment_within_a_sphere_μB": 2.57, "best_other_order_less_best_altermagnet_meV_per_magnetic_atom": -0.6}, "structure": {"cell": {"a": 13.859, "b": 12.163, "c": 7.223, "beta": 107.64}, "sites": [["Cs", "4e", 0, 0.21, 0.25], ["Tl", "4e", 0, 0.6473, 0.25], ["Co", "8f", 0.2182, 0.0759, 0.7538], ["Cl", "8f", 0.1142, 0.4519, 0.1519], ["Cl", "8f", 0.1972, 0.256, 0.6951], ["Cl", "8f", 0.1336, 0.028, -0.0209]], "relaxed_in": "r²SCAN+U+rVV10 (U = 2.3 eV on Co)", "starting_structure": "a calculated one from the Alexandria database"}, "ground_state": {"method": "r²SCAN+U+rVV10", "program": "dft", "energy_above_hull_meV_per_atom": 76, "magnetic_order": "antiferromagnetic"}, "notes_on_the_results": {"notes": ["In the calculated order, spins are opposed in all of the Co–Co pairs at 4.06 Å and in all at 5.43 Å. The real crystal's pattern can be another.", "It isn't an altermagnet, since an inversion takes one spin's atoms to the other's, which makes the two spins' bands the same at every k-point. Of the orders that were searched, the best altermagnet lies 0.6 meV per Co higher. That compares the best order of each sort on the structure and k-points of the search's rougher runs, and so leaves out what each gains by relaxing.", "The remaining notes are on the crystal's structure and ground state.", "The crystal's relaxation moved far from the starting structure."]}}